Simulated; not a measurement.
{"material": "P6₃/mmc Ti₂AlN(0001) on Pm-3m YbIn(111)", "family": "joints between two conductors", "design": {"substrate": "YbIn", "film": "Ti2AlN", "fit": 1}, "method": "One abrupt interface between two stoichiometric slabs in vacuum, at 0 K, with the film strained to the substrate. Indices are on the axes of each space group's standard setting. Each crystal was relaxed beforehand in r²SCAN+rVV10 in VASP. The learned potential PET-MAD ranked its faces and endings, and with D3 chose the arrangement, and but for magnetic metals and some other magnets set the film's thinning and inner displacements and each slab's far face, which DFT holds as they are. r²SCAN+rVV10 in our DFT code (PAW, 480 eV, dipole correction) relaxed up to 6 Å on each side of the interface, and the same atoms of each slab alone, for up to three pairs of endings. The values are those of the pair with the highest work of separation less the cost of its two cuts, which is the potential's less what the bare slabs gain in DFT.", "check_against_measurements": {"summary": "The works were compared with published values for 30 pairs. The 6 pairs of solid elements, whose values rest on estimated surface energies, were 0.27 J/m² off (root mean square), but the 24 of a metal on a carbide, nitride or boride, mostly measured as liquid drops and then raised by 28% (the median by which the solid metals' calculated surface energies exceed their liquids' measured surface tensions), were 1.3 J/m² too high on average, and their differences hardly beat predicting none (1.15 against 1.26 J/m²). The work functions of 41 faces, nearly all of elements, were 0.31 eV off, and 0.11 eV too low on average. Works between other compounds, and the distance, are unchecked. About a fifth of the library was added after this comparison: most of its magnets, ordered alloys and semimetals, every crystal of over 24 atoms, and those with Pr, Nd or a noble gas.", "properties": {"work of separation": {"bar": "missed, with an error in a change of 1.18 J/m², against a bar of 0.45 and 1.44 for predicting no change", "least_change_taken_as_resolved": "1.45 J/m²"}, "contact potential": {"bar": "missed, with an error in a change of 0.41 eV, against a bar of 0.30 and 0.82 for predicting no change", "least_change_taken_as_resolved": "0.45 eV"}}}, "warnings": ["Nothing tests how far the two crystals would react in time, or whether this interface could be grown. Other faces, endings or oxygen contents can give very different values."], "caution": "Some of these results are doubtful; see the notes after them.", "substrate": {"formula": "YbIn", "space_group": "Pm-3m", "lattice_lengths_A": [3.741, 3.741, 3.741], "face": "(111)", "cells_in_the_ending": 1, "outer_planes_before_relaxing": "In, Yb at 1.1 Å, In at 2.2 Å", "on_the_relaxed_bare_face": "each element's outermost atom lies at a depth of 0.0 Å for In and 0.9 Å for Yb", "bare_work_function_eV": 4.28}, "film": {"formula": "Ti2AlN", "space_group": "P6_3/mmc", "lattice_lengths_A": [2.975, 2.975, 13.605], "face": "(0001)", "cells_in_the_ending": 1, "outer_planes_before_relaxing": "Ti, N at 1.2 Å, Ti at 2.3 Å", "on_the_relaxed_bare_face": "each element's outermost atom lies at a depth of 0.0 Å for Ti, 1.1 Å for N and 4.5 Å for Al", "note": "The lattice lengths are the unstrained crystal's, and the bare levels the strained film's.", "bare_work_function_eV": 4.91}, "fit": "3 cells of Ti₂AlN(0001) on 1 of YbIn(111), with [01-10] along [10-1], in 24.2 Å² and 36 atoms; the film is strained by +2.7% and +2.7% in the plane and −1.3% along its normal", "values": {"work_of_separation_J_per_m2": 3.02, "shortest_distance_across_A": 2.91, "contact_potential_eV": 0.63}, "standard_errors": {}, "definitions": {"work_of_separation_J_per_m2": "The energy to part the interface into two relaxed slabs, with the film still strained.", "shortest_distance_across_A": "The shortest distance between an atom of the substrate and one of the film.", "contact_potential_eV": "The film's work function less the substrate's, on the bare faces that join."}, "search": ["the learned potential PET-MAD, with D3's dispersion, relaxed 32 placings of 4 pairs of endings, and has a work of separation of 3.50 J/m² for this one", "YbIn ends, before relaxing and in one cell of its face, in In, Yb at 1.1 Å, In at 2.2 Å", "Ti₂AlN ends, before relaxing and in one cell of its face, in Ti, N at 1.2 Å, Ti at 2.3 Å", "the potential has no spin, and was given Ca in place of Yb"], "other_endings": ["in the same DFT with YbIn ending in Yb, In at 1.1 Å, Yb at 2.2 Å, which ranks 0.75 J/m² behind: contact potential +2.34 eV and work of separation 2.28 J/m², with a bare work function of 2.57 eV for YbIn and Ti–In nearest across (its joined cell's furthest atom, of In, moved 0.68 Å)", "in the same DFT with Ti₂AlN ending in Al, Ti at 2.2 Å, which ranks 0.77 J/m² behind: contact potential −0.27 eV and work of separation 2.24 J/m², with a bare work function of 4.01 eV for Ti₂AlN and Al–In nearest across (its joined cell's furthest atom, of Yb, moved 0.20 Å)"], "bonding": "shortest distance across 2.91 Å (Ti–In, the film's atom first); contacts within 1.17 times their covalent radii and 0.7 Å of both atoms' shortest: Ti–In 24.8 per nm² at 2.91–2.99 Å", "structure": {"cell_A": [[5.29, 0.0, 0.0], [-2.645, 4.582, 0.0], [0.0, 0.0, 40.32]], "symbols": "Yb In Yb In Yb In Yb In Yb In Yb In Al Ti N Ti Al Ti N Ti Al Ti N Ti Al Ti N Ti Al Ti N Ti Al Ti N Ti", "substrate_atoms": 12, "positions_from_the_learned_potential_A": [[5.29, 0.0, 7.41], [-0.0, 3.06, 8.53], [2.64, 1.53, 9.63], [0.0, 0.0, 10.71], [-0.0, 3.05, 11.87], [2.65, 1.53, 12.98], [-0.0, 0.0, 14.06], [0.0, 3.06, 15.11], [2.65, 1.53, 16.29], [-2.63, 4.58, 19.41], [0.02, 3.05, 18.44], [2.66, 1.53, 19.5], [0.02, 3.05, 32.91], [-0.87, 4.58, 30.71], [3.54, 0.0, 29.56], [0.01, 3.06, 28.44], [1.78, 0.0, 26.25], [0.01, 3.05, 24.05], [3.54, 0.01, 22.93], [1.77, 0.0, 21.83], [-2.62, 4.58, 32.91], [-0.87, 1.53, 30.71], [0.89, 1.53, 29.56], [0.01, 0.0, 28.44], [-0.87, 1.53, 26.25], [-2.63, 4.58, 24.06], [0.9, 1.52, 22.93], [-0.87, 1.52, 21.83], [2.67, 1.52, 32.91], [1.78, 3.05, 30.71], [-1.75, 3.06, 29.56], [2.66, 1.53, 28.44], [1.78, 3.06, 26.25], [2.66, 1.53, 24.06], [-1.76, 3.05, 22.93], [1.78, 3.06, 21.83]], "relaxed_positions_A": [[5.29, 0.0, 7.41], [-0.0, 3.06, 8.53], [2.64, 1.53, 9.63], [0.0, 0.0, 10.71], [-0.0, 3.05, 11.87], [2.65, 1.53, 12.98], [0.0, 0.0, 14.06], [-0.0, 3.06, 15.14], [2.64, 1.53, 16.24], [-2.64, 4.58, 19.32], [0.01, 3.05, 18.42], [2.66, 1.52, 19.43], [0.02, 3.05, 32.85], [-0.87, 4.58, 30.64], [3.54, 0.0, 29.49], [0.01, 3.06, 28.37], [1.78, 0.0, 26.18], [0.01, 3.06, 23.97], [3.54, 0.01, 22.83], [1.77, -0.01, 21.73], [-2.62, 4.58, 32.85], [-0.87, 1.53, 30.64], [0.89, 1.53, 29.49], [0.01, 0.0, 28.37], [-0.87, 1.53, 26.18], [-2.63, 4.58, 23.98], [0.9, 1.52, 22.83], [-0.86, 1.52, 21.73], [2.67, 1.52, 32.85], [1.78, 3.05, 30.64], [-1.75, 3.06, 29.49], [2.66, 1.53, 28.37], [1.78, 3.06, 26.18], [2.66, 1.53, 23.97], [-1.76, 3.05, 22.83], [1.77, 3.06, 21.73]], "largest_force_eV_per_A": 0.035}, "notes_on_the_results": {"warnings": ["The joined cell has rearranged, moving an atom of In in YbIn by 2.0 Å, and another search could end elsewhere.", "The crystals have begun to react or mix, and the values include that. These atoms have lost at least half of their shortest bonds to their own crystal, and are bonded to the other: 1 In of YbIn (from Yb to Ti)."]}, "run_times": ["structure search with the learned potential PET-MAD and D3 (36 atoms): 139 s on 16 vCPUs (AMD EPYC).", "r²SCAN+rVV10 relaxation of a slab in our DFT code, 5 runs (12 to 36 atoms): 101 to 511 s each on 16 vCPUs (Intel Xeon).", "r²SCAN+rVV10 single point of a slab in our DFT code, 5 runs (12 to 36 atoms): 57 to 1,109 s each on 16 vCPUs (AMD EPYC, Intel Xeon).", "r²SCAN+rVV10 relaxation of a slab in our DFT code, 2 runs (24 atoms): 30 to 37 s each on 16 vCPUs (Intel Xeon).", "r²SCAN+rVV10 single point of a slab in our DFT code, 2 runs (24 atoms): 31 to 44 s each on 16 vCPUs (Intel Xeon)."]}